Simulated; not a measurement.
{"formula": "In", "space_group": "Fm-3m", "property": "the elastic constants, and the bulk, shear and Young's moduli", "method": {"name": "small strains, starting from the crystal as relaxed in revPBE+D3", "program": "our DFT code", "run_in": "revPBE+D3", "as_run": ["Our DFT code strained the relaxed crystal, in revPBE+D3."], "by_quantity": ["elastic constant C₁₁, elastic constant C₁₂, elastic constant C₁₃, elastic constant C₃₃, elastic constant C₄₄, elastic constant C₆₆: revPBE+D3; in the listed cell's axes, as a mean over any domains of the calculated Fm-3m structure; from a calculation that gave no moduli"], "in_general": "The cell is strained slightly along each independent direction, its atoms are relaxed, and the elastic constants are read from the stresses, in the ground state's own method and magnetic order. The moduli are Hill's means for a dense polycrystal at 0 K. They say how a perfect crystal gives at first, and nothing of when it yields or breaks. Our DFT code, VASP or ABINIT gives the forces and stresses, and our own scripts fit the constants to them. Outside our DFT code they also relax the atoms, and they correct VASP's stress for its cutoff."}, "notes": ["Our DFT code strained the relaxed crystal, in revPBE+D3."], "caution": "Some of these results are doubtful; see the notes after them.", "structure": {"cell": {"a": 4.684}, "sites": [["In", "4a", 0, 0, 0]], "relaxed_in": "revPBE+D3", "starting_structure": "a measured one from the Crystallography Open Database"}, "values": {"bulk_modulus_in_GPa": null, "shear_modulus_in_GPa": null, "Young's_modulus_in_GPa": null}, "notes_on_the_results": {"notes": ["Elastic constants in GPa (atoms relaxed under strains of about 2%): C₁₁ = 41.9, C₁₂ = 43.5, C₄₄ = 9.8.", "The crystal is mechanically unstable, and has no moduli: a strain in the proportions ε₁ = ε₂ = −0.5, ε₃ = 1 lowers its energy. That strain's stiffness is so near zero that a small error could reverse this."], "on_the_method": {"caveats": ["The crystal is mechanically unstable, and has no moduli: a strain in the proportions ε₁ = ε₂ = −0.5, ε₃ = 1 lowers its energy. That strain's stiffness is so near zero that a small error could reverse this."]}}, "run_times": {"this_calculation": ["Our DFT code, revPBE+D3 relaxation in a fixed cell for the elastic constants, 2 runs (1 atom, 25×25×25 k-mesh, 1 step): 13 to 25 s each on 4 vCPUs (Intel Xeon)."]}}